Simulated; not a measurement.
{"material": "amorphous Zr₀.₆Dy₀.₄O₁.₅₄N₀.₁₇ on Ge", "family": "amorphous insulators on silicon, germanium and other cubic channels", "design": {"channel": "Ge", "host": "Zr", "guest": "Dy", "share": 0.4, "nitrogen": 0.1}, "what": "one periodic stack of amorphous Zr₀.₆Dy₀.₄O₁.₅₄N₀.₁₇ and Ge(001), with two interfaces", "formula": "Dy18Zr27Ge88N10O82", "method": "A stack is periodic, with two abrupt interfaces on Ge(001), and has no native oxide, interlayer, hydrogen or fixed charge. The insulator has just enough extra anions to take the electrons of the faces' cut bonds. The insulator was melted and quenched between the faces by the learned potential PET-MAD, with every mass set to 25 u, under restraints that keep the channel whole, its back bonds free of anions, the anions apart and the film unpolarised. Then r²SCAN relaxed it for up to about eight steps at one k-point, with the channel's inner planes held, and lined up the two sides by the potentials at their atoms. The insulator's edges are medians over 6 cells of the glass alone, which PET-MAD quenched and r²SCAN relaxed. They are from PBE0 with 1/ε∞ of exact exchange, in one snapshot of PET-MAD's zero-point and 300 K vibrations. The channel's edges are HSE06's at r²SCAN's lattice, with the valence edge raised as spin–orbit coupling raises r²SCAN's. The code is our DFT code, but for the channel's lattice and spin–orbit shift and the glass's ε∞, which are VASP's.", "check_against_measurements": {"summary": "This method failed its check, against internal photoemission from one group on 12 channels and photoemission from seven groups on silicon. Between channels, a change in the insulator's conduction edge over the channel's valence edge was 0.68 eV off (root mean square), where 0.5 was allowed and predicting no change gives 0.70. A change of insulator was 0.69 eV off for electrons, against 0.64, and 0.87 for holes, against 0.92. Without silica, both were about twice as far off as predicting no change. Against internal photoemission, the conduction edges of insulators other than silica lay 0.5 eV too low on silicon, on average, and 0.5 eV too high on germanium. Barriers for holes were 0.7 eV too high on average, and Al₂O₃'s and HfO₂'s on silicon 0.9 to 2.3 eV too high. Nine of the alloy channels weren't compared, SiGe among them. The channel's gap, which the barrier for electrons subtracts, is unchecked, as are the density, the permittivity and the bonds.", "properties": {}}, "known_limit": "Where our DFT code holds a lanthanide's 4f shell in the core, it uses pslibrary's PAW files with an added f projector. That projector was set by agreement with VASP, so a repeat in VASP isn't wholly independent.", "caveats": ["The potential feels no long-range field, and it sets where the ions near the interface end up, and so the interface's dipole. Melting eight pairs again in r²SCAN moved their mean barriers by up to 0.7 eV, and the standard errors leave that out.", "A stack has a gap if r²SCAN gives it over 0.3 eV at its one k-point. The others are averaged in, and the mean is unsound if they are the majority.", "The learned potential treated Dy as Y. DFT has Dy with its 4f shell in the core, so the edges leave out any 4f levels.", "By our own rule, a cell is partly crystallised if its cations' strongest Bragg peak is over half a perfect crystal's. Glassy ones have 0.15 to 0.4 of it, and some lie between.", "The hybrid's gaps of these glasses can miss those of real films by about 2 eV either way. Silica's is 9.9 eV against a measured 8.9 (Afanas'ev and Stesmans, 2000)."], "this_stack": {"electron_barrier_ev": 2.222, "hole_barrier_ev": 1.856, "r2scan_gap_at_one_k_point_ev": 0.435}, "mean_of_all_stacks": {"electron_barrier_ev": 2.096, "hole_barrier_ev": 1.983, "percent_with_a_gap": 60.0}, "partly_crystallised": false, "strongest_bragg_peak_of_the_cations": 0.257, "mean_atom_of_the_channel_faces": {"bonds_to_insulator_anions": 1.938, "bonds_to_insulator_cations": 0.0, "bonds_along_the_face": 0.125, "share_with_under_four_bonds": 0.0}, "largest_force_left_ev_angstrom": 0.207, "quench_ps": 13.8, "structure_from_learned_potential": {"lattice_angstrom": [[11.361, 0.0, 0.0], [0.0, 11.361, 0.0], [0.0, 0.0, 31.376]], "sites_fractional": [["Ge", 0.9866, 0.9721, 0.46], ["Ge", 0.2754, 0.2665, 0.4531], ["Ge", 0.0248, 0.5254, 0.4592], ["Ge", 0.2457, 0.7162, 0.4643], ["Ge", 0.5417, 0.0366, 0.4484], ["Ge", 0.7025, 0.193, 0.4489], ["Ge", 0.5111, 0.4514, 0.4519], ["Ge", 0.7748, 0.7633, 0.4473], ["Ge", 0.1258, 0.3763, 0.4115], ["Ge", 0.3761, 0.1203, 0.4074], ["Ge", 0.1338, 0.863, 0.4147], ["Ge", 0.3855, 0.6105, 0.4137], ["Ge", 0.6325, 0.3528, 0.4012], ["Ge", 0.8768, 0.1125, 0.4115], ["Ge", 0.6282, 0.876, 0.4059], ["Ge", 0.8863, 0.619, 0.4068], ["Ge", 0.998, 0.2492, 0.3661], ["Ge", 0.2467, 0.9932, 0.3651], ["Ge", 0.0061, 0.7519, 0.3636], ["Ge", 0.2516, 0.5004, 0.3647], ["Ge", 0.4936, 0.2435, 0.3593], ["Ge", 0.7532, 0.0001, 0.3614], ["Ge", 0.4957, 0.746, 0.365], ["Ge", 0.7529, 0.4976, 0.3628], ["Ge", 0.125, 0.125, 0.3168], ["Ge", 0.375, 0.375, 0.3168], ["Ge", 0.125, 0.625, 0.3168], ["Ge", 0.375, 0.875, 0.3168], ["Ge", 0.625, 0.125, 0.3168], ["Ge", 0.875, 0.375, 0.3168], ["Ge", 0.625, 0.625, 0.3168], ["Ge", 0.875, 0.875, 0.3168], ["Ge", 0.0, 0.0, 0.2716], ["Ge", 0.25, 0.25, 0.2716], ["Ge", 0.0, 0.5, 0.2716], ["Ge", 0.25, 0.75, 0.2716], ["Ge", 0.5, 0.0, 0.2716], ["Ge", 0.75, 0.25, 0.2716], ["Ge", 0.5, 0.5, 0.2716], ["Ge", 0.75, 0.75, 0.2716], ["Ge", 0.125, 0.375, 0.2263], ["Ge", 0.375, 0.125, 0.2263], ["Ge", 0.125, 0.875, 0.2263], ["Ge", 0.375, 0.625, 0.2263], ["Ge", 0.625, 0.375, 0.2263], ["Ge", 0.875, 0.125, 0.2263], ["Ge", 0.625, 0.875, 0.2263], ["Ge", 0.875, 0.625, 0.2263], ["Ge", 0.0, 0.25, 0.181], ["Ge", 0.25, 0.0, 0.181], ["Ge", 0.0, 0.75, 0.181], ["Ge", 0.25, 0.5, 0.181], ["Ge", 0.5, 0.25, 0.181], ["Ge", 0.75, 0.0, 0.181], ["Ge", 0.5, 0.75, 0.181], ["Ge", 0.75, 0.5, 0.181], ["Ge", 0.125, 0.125, 0.1358], ["Ge", 0.375, 0.375, 0.1358], ["Ge", 0.125, 0.625, 0.1358], ["Ge", 0.375, 0.875, 0.1358], ["Ge", 0.625, 0.125, 0.1358], ["Ge", 0.875, 0.375, 0.1358], ["Ge", 0.625, 0.625, 0.1358], ["Ge", 0.875, 0.875, 0.1358], ["Ge", 0.0015, 0.9975, 0.0912], ["Ge", 0.2445, 0.2548, 0.0924], ["Ge", 0.9985, 0.5055, 0.0869], ["Ge", 0.2557, 0.742, 0.0873], ["Ge", 0.4956, 0.0021, 0.0887], ["Ge", 0.7557, 0.2463, 0.0889], ["Ge", 0.5043, 0.4957, 0.0893], ["Ge", 0.7438, 0.7623, 0.0881], ["Ge", 0.1304, 0.3743, 0.0429], ["Ge", 0.3658, 0.1327, 0.0476], ["Ge", 0.1329, 0.8776, 0.0453], ["Ge", 0.3732, 0.6031, 0.0404], ["Ge", 0.6365, 0.3795, 0.0431], ["Ge", 0.8573, 0.0958, 0.0448], ["Ge", 0.6082, 0.8785, 0.0368], ["Ge", 0.8749, 0.6447, 0.0432], ["Ge", 0.0168, 0.2106, 0.0125], ["Ge", 0.2408, 0.0153, 0.9984], ["Ge", 0.9933, 0.7866, 0.996], ["Ge", 0.2783, 0.4473, 0.9896], ["Ge", 0.4777, 0.2721, 0.0048], ["Ge", 0.6496, 0.0391, 0.9756], ["Ge", 0.5127, 0.7047, 0.9913], ["Ge", 0.7428, 0.5328, 0.997], ["O", 0.9518, 0.1537, 0.6869], ["O", 0.8021, 0.2936, 0.5774], ["O", 0.944, 0.2313, 0.9623], ["O", 0.2816, 0.8089, 0.8805], ["Zr", 0.131, 0.3925, 0.617], ["Dy", 0.5524, 0.5261, 0.8903], ["Dy", 0.6564, 0.3483, 0.8085], ["Zr", 0.7802, 0.8023, 0.548], ["O", 0.3376, 0.9473, 0.7642], ["O", 0.5443, 0.2496, 0.7638], ["O", 0.76, 0.7945, 0.615], ["Zr", 0.3216, 0.8272, 0.8137], ["Zr", 0.7782, 0.4096, 0.5271], ["O", 0.9389, 0.7288, 0.5685], ["O", 0.4986, 0.4293, 0.7143], ["O", 0.7512, 0.1723, 0.7249], ["Zr", 0.4304, 0.8912, 0.5436], ["Dy", 0.4369, 0.5632, 0.7606], ["O", 0.7761, 0.9705, 0.5457], ["O", 0.3044, 0.983, 0.9483], ["O", 0.8907, 0.8854, 0.9682], ["O", 0.7548, 0.1089, 0.634], ["O", 0.2257, 0.4982, 0.6591], ["N", 0.0592, 0.225, 0.6146], ["O", 0.8748, 0.6237, 0.6858], ["Zr", 0.3854, 0.2772, 0.7292], ["O", 0.187, 0.5174, 0.9492], ["N", 0.8581, 0.4805, 0.9601], ["O", 0.3636, 0.2987, 0.6629], ["O", 0.2436, 0.1629, 0.7203], ["Dy", 0.7446, 0.7881, 0.924], ["O", 0.7193, 0.7064, 0.4947], ["O", 0.7567, 0.7801, 0.7928], ["N", 0.3968, 0.3603, 0.9653], ["O", 0.8441, 0.9431, 0.8848], ["O", 0.5696, 0.9119, 0.666], ["O", 0.3091, 0.213, 0.5873], ["N", 0.3904, 0.3646, 0.4725], ["O", 0.4176, 0.0744, 0.8831], ["Zr", 0.0613, 0.6056, 0.5559], ["O", 0.0604, 0.1667, 0.7985], ["O", 0.6259, 0.7033, 0.8804], ["Dy", 0.0244, 0.8211, 0.876], ["O", 0.0586, 0.0043, 0.7372], ["N", 0.4837, 0.8767, 0.8405], ["O", 0.3345, 0.1855, 0.7975], ["O", 0.576, 0.5509, 0.8159], ["Zr", 0.8993, 0.4855, 0.734], ["O", 0.1109, 0.103, 0.9828], ["O", 0.7288, 0.4283, 0.7482], ["O", 0.8914, 0.688, 0.8997], ["O", 0.0678, 0.9464, 0.6224], ["O", 0.0362, 0.0347, 0.5062], ["Zr", 0.6903, 0.0255, 0.6932], ["O", 0.2075, 0.969, 0.83], ["O", 0.9595, 0.4213, 0.8884], ["O", 0.5124, 0.0586, 0.588], ["Dy", 0.0066, 0.333, 0.8272], ["O", 0.722, 0.2346, 0.503], ["O", 0.3037, 0.9992, 0.6548], ["N", 0.6194, 0.4709, 0.4939], ["O", 0.5974, 0.9294, 0.9352], ["O", 0.4002, 0.8139, 0.6077], ["Zr", 0.8051, 0.0896, 0.8443], ["O", 0.1609, 0.4499, 0.8223], ["O", 0.1961, 0.2586, 0.8688], ["O", 0.4549, 0.4938, 0.574], ["Zr", 0.8413, 0.3317, 0.9221], ["Dy", 0.6871, 0.1196, 0.5655], ["Dy", 0.4464, 0.8637, 0.7159], ["O", 0.5364, 0.1548, 0.9698], ["Dy", 0.1481, 0.1116, 0.5548], ["O", 0.2595, 0.6735, 0.7831], ["O", 0.264, 0.9575, 0.5621], ["O", 0.5054, 0.0072, 0.5019], ["Dy", 0.3453, 0.3561, 0.543], ["Zr", 0.5797, 0.7838, 0.6217], ["N", 0.7313, 0.5442, 0.5652], ["Zr", 0.4113, 0.1316, 0.6336], ["Zr", 0.6097, 0.7396, 0.8174], ["O", 0.0648, 0.9873, 0.9079], ["O", 0.832, 0.9085, 0.6971], ["O", 0.4822, 0.7482, 0.771], ["O", 0.4175, 0.7356, 0.9445], ["O", 0.9946, 0.4963, 0.6066], ["O", 0.8814, 0.8572, 0.4743], ["O", 0.5395, 0.1645, 0.6824], ["N", 0.5806, 0.7814, 0.5554], ["Zr", 0.9269, 0.0522, 0.9366], ["Dy", 0.1197, 0.0822, 0.6705], ["O", 0.9397, 0.4755, 0.5046], ["O", 0.6233, 0.3893, 0.6454], ["Zr", 0.9239, 0.1629, 0.7498], ["Dy", 0.4489, 0.4832, 0.6476], ["Zr", 0.9927, 0.5658, 0.9253], ["O", 0.8266, 0.2496, 0.8098], ["O", 0.0709, 0.5791, 0.7379], ["Dy", 0.2209, 0.0821, 0.8887], ["O", 0.2244, 0.2222, 0.504], ["Dy", 0.93, 0.8, 0.6472], ["Dy", 0.7652, 0.528, 0.6351], ["O", 0.1139, 0.6377, 0.8747], ["O", 0.5826, 0.9807, 0.7456], ["Zr", 0.2224, 0.8525, 0.6135], ["N", 0.6386, 0.627, 0.9653], ["O", 0.3439, 0.7822, 0.5017], ["N", 0.1245, 0.6271, 0.4879], ["O", 0.6357, 0.1394, 0.8438], ["Zr", 0.2005, 0.6306, 0.6987], ["O", 0.0754, 0.7267, 0.9518], ["O", 0.978, 0.3332, 0.7476], ["O", 0.3753, 0.6625, 0.7004], ["O", 0.1854, 0.4472, 0.5613], ["Zr", 0.4394, 0.9, 0.9042], ["Zr", 0.1911, 0.0713, 0.7746], ["Zr", 0.3068, 0.3443, 0.832], ["O", 0.4758, 0.3448, 0.8556], ["Dy", 0.9042, 0.8566, 0.7612], ["Zr", 0.2667, 0.6497, 0.9113], ["O", 0.9117, 0.1792, 0.8847], ["Zr", 0.5784, 0.5912, 0.5408], ["O", 0.1771, 0.7033, 0.5833], ["O", 0.7421, 0.1198, 0.9378], ["O", 0.6819, 0.365, 0.8938], ["Zr", 0.8817, 0.2372, 0.6347], ["Zr", 0.0901, 0.6045, 0.8039], ["O", 0.029, 0.7771, 0.8083], ["O", 0.588, 0.6243, 0.6441], ["Dy", 0.4969, 0.0654, 0.8004], ["O", 0.327, 0.4054, 0.7686], ["O", 0.838, 0.374, 0.6744], ["O", 0.9322, 0.5176, 0.7985], ["O", 0.134, 0.7653, 0.6695], ["O", 0.8567, 0.0209, 0.7896], ["Dy", 0.544, 0.2124, 0.9008], ["O", 0.3651, 0.5523, 0.8771], ["Zr", 0.6512, 0.3172, 0.7023]]}, "structure_after_r2scan": {"lattice_angstrom": [[11.361, 0.0, 0.0], [0.0, 11.361, 0.0], [0.0, 0.0, 31.376]], "sites_fractional": [["Ge", 0.9806, 0.9735, 0.4604], ["Ge", 0.2713, 0.2647, 0.4536], ["Ge", 0.0213, 0.5244, 0.4605], ["Ge", 0.2389, 0.7061, 0.4625], ["Ge", 0.5383, 0.0364, 0.4499], ["Ge", 0.7005, 0.193, 0.4508], ["Ge", 0.5092, 0.4504, 0.453], ["Ge", 0.7732, 0.7643, 0.4488], ["Ge", 0.121, 0.3739, 0.4123], ["Ge", 0.3748, 0.1202, 0.4078], ["Ge", 0.1308, 0.8639, 0.4148], ["Ge", 0.3834, 0.6095, 0.4116], ["Ge", 0.6344, 0.3536, 0.4015], ["Ge", 0.8734, 0.1142, 0.4108], ["Ge", 0.6253, 0.8755, 0.4074], ["Ge", 0.8845, 0.6204, 0.408], ["Ge", 0.9968, 0.2483, 0.3655], ["Ge", 0.2466, 0.9931, 0.3648], ["Ge", 0.0052, 0.7509, 0.3639], ["Ge", 0.2485, 0.497, 0.365], ["Ge", 0.4934, 0.2442, 0.3604], ["Ge", 0.7507, 0.9983, 0.362], ["Ge", 0.4962, 0.7461, 0.3645], ["Ge", 0.7534, 0.4986, 0.3629], ["Ge", 0.125, 0.125, 0.3168], ["Ge", 0.375, 0.375, 0.3168], ["Ge", 0.125, 0.625, 0.3168], ["Ge", 0.375, 0.875, 0.3168], ["Ge", 0.625, 0.125, 0.3168], ["Ge", 0.875, 0.375, 0.3168], ["Ge", 0.625, 0.625, 0.3168], ["Ge", 0.875, 0.875, 0.3168], ["Ge", 0.0, 0.0, 0.2716], ["Ge", 0.25, 0.25, 0.2716], ["Ge", 0.0, 0.5, 0.2716], ["Ge", 0.25, 0.75, 0.2716], ["Ge", 0.5, 0.0, 0.2716], ["Ge", 0.75, 0.25, 0.2716], ["Ge", 0.5, 0.5, 0.2716], ["Ge", 0.75, 0.75, 0.2716], ["Ge", 0.125, 0.375, 0.2263], ["Ge", 0.375, 0.125, 0.2263], ["Ge", 0.125, 0.875, 0.2263], ["Ge", 0.375, 0.625, 0.2263], ["Ge", 0.625, 0.375, 0.2263], ["Ge", 0.875, 0.125, 0.2263], ["Ge", 0.625, 0.875, 0.2263], ["Ge", 0.875, 0.625, 0.2263], ["Ge", 0.0, 0.25, 0.181], ["Ge", 0.25, 0.0, 0.181], ["Ge", 0.0, 0.75, 0.181], ["Ge", 0.25, 0.5, 0.181], ["Ge", 0.5, 0.25, 0.181], ["Ge", 0.75, 0.0, 0.181], ["Ge", 0.5, 0.75, 0.181], ["Ge", 0.75, 0.5, 0.181], ["Ge", 0.125, 0.125, 0.1358], ["Ge", 0.375, 0.375, 0.1358], ["Ge", 0.125, 0.625, 0.1358], ["Ge", 0.375, 0.875, 0.1358], ["Ge", 0.625, 0.125, 0.1358], ["Ge", 0.875, 0.375, 0.1358], ["Ge", 0.625, 0.625, 0.1358], ["Ge", 0.875, 0.875, 0.1358], ["Ge", 0.9972, 0.0014, 0.0912], ["Ge", 0.2416, 0.257, 0.0929], ["Ge", 0.9968, 0.5083, 0.0876], ["Ge", 0.2535, 0.7446, 0.088], ["Ge", 0.4938, 0.0039, 0.0895], ["Ge", 0.7528, 0.25, 0.0893], ["Ge", 0.5025, 0.4984, 0.0895], ["Ge", 0.7433, 0.7658, 0.088], ["Ge", 0.127, 0.3783, 0.0431], ["Ge", 0.3646, 0.1356, 0.0487], ["Ge", 0.1314, 0.8822, 0.0459], ["Ge", 0.3717, 0.6084, 0.0409], ["Ge", 0.635, 0.3839, 0.0426], ["Ge", 0.853, 0.1022, 0.0445], ["Ge", 0.605, 0.8831, 0.0371], ["Ge", 0.8746, 0.6482, 0.0432], ["Ge", 0.0132, 0.2149, 0.0135], ["Ge", 0.2384, 0.022, 0.9994], ["Ge", 0.9922, 0.7935, 0.9965], ["Ge", 0.2753, 0.4547, 0.9912], ["Ge", 0.4744, 0.2764, 0.0066], ["Ge", 0.6519, 0.0482, 0.9777], ["Ge", 0.5119, 0.7116, 0.9929], ["Ge", 0.7413, 0.5392, 0.9971], ["O", 0.9506, 0.173, 0.6887], ["O", 0.8094, 0.2989, 0.5776], ["O", 0.9451, 0.2394, 0.9627], ["O", 0.2859, 0.825, 0.8825], ["Zr", 0.1743, 0.3681, 0.6181], ["Dy", 0.5506, 0.5369, 0.8906], ["Dy", 0.6536, 0.3605, 0.8103], ["Zr", 0.7863, 0.7899, 0.5503], ["O", 0.3379, 0.9556, 0.7633], ["O", 0.5426, 0.2655, 0.7661], ["O", 0.7566, 0.7678, 0.6177], ["Zr", 0.322, 0.8406, 0.815], ["Zr", 0.7788, 0.4123, 0.529], ["O", 0.9431, 0.72, 0.5725], ["O", 0.4867, 0.4414, 0.7144], ["O", 0.7451, 0.1877, 0.7257], ["Zr", 0.4198, 0.8754, 0.539], ["Dy", 0.4272, 0.5769, 0.7619], ["O", 0.7746, 0.9575, 0.5584], ["O", 0.3041, 0.9951, 0.9497], ["O", 0.8896, 0.8932, 0.9696], ["O", 0.7575, 0.1366, 0.6378], ["O", 0.2335, 0.5158, 0.6542], ["N", 0.0616, 0.2252, 0.6168], ["O", 0.8819, 0.6449, 0.689], ["Zr", 0.3813, 0.2863, 0.7296], ["O", 0.1844, 0.5282, 0.9516], ["N", 0.8573, 0.4875, 0.9605], ["O", 0.3369, 0.3171, 0.6599], ["O", 0.2413, 0.1695, 0.7184], ["Dy", 0.7423, 0.7964, 0.9252], ["O", 0.7239, 0.6995, 0.4958], ["O", 0.7596, 0.7959, 0.7953], ["N", 0.392, 0.3646, 0.968], ["O", 0.8422, 0.9519, 0.8858], ["O", 0.5681, 0.9377, 0.6618], ["O", 0.2904, 0.2265, 0.5888], ["N", 0.3874, 0.3635, 0.4705], ["O", 0.418, 0.0811, 0.8841], ["Zr", 0.0733, 0.5908, 0.5626], ["O", 0.0599, 0.1771, 0.7969], ["O", 0.6201, 0.7186, 0.8817], ["Dy", 0.0165, 0.8293, 0.8752], ["O", 0.0574, 0.0076, 0.7367], ["N", 0.4859, 0.8875, 0.8398], ["O", 0.3345, 0.1927, 0.7954], ["O", 0.5703, 0.5617, 0.8179], ["Zr", 0.8985, 0.5011, 0.7355], ["O", 0.1065, 0.1067, 0.9848], ["O", 0.725, 0.4451, 0.7504], ["O", 0.8892, 0.6964, 0.9016], ["O", 0.0674, 0.9604, 0.6161], ["O", 0.0273, 0.0408, 0.506], ["Zr", 0.6936, 0.0407, 0.6925], ["O", 0.2049, 0.9794, 0.8293], ["O", 0.9587, 0.4283, 0.8892], ["O", 0.517, 0.1225, 0.5894], ["Dy", 0.007, 0.3433, 0.8273], ["O", 0.7243, 0.2349, 0.5045], ["O", 0.2978, 0.0102, 0.6512], ["N", 0.6133, 0.466, 0.4963], ["O", 0.5997, 0.9399, 0.9374], ["O", 0.3991, 0.8262, 0.6061], ["Zr", 0.8042, 0.0984, 0.8439], ["O", 0.1617, 0.459, 0.8254], ["O", 0.194, 0.2604, 0.8682], ["O", 0.4564, 0.4959, 0.5756], ["Zr", 0.84, 0.3385, 0.9226], ["Dy", 0.6996, 0.1274, 0.5699], ["Dy", 0.4472, 0.8738, 0.715], ["O", 0.5378, 0.1617, 0.9715], ["Dy", 0.1402, 0.1101, 0.5559], ["O", 0.2714, 0.679, 0.7947], ["O", 0.2623, 0.958, 0.5575], ["O", 0.4963, 0.9998, 0.5023], ["Dy", 0.3624, 0.35, 0.542], ["Zr", 0.5763, 0.7996, 0.6208], ["N", 0.728, 0.5467, 0.5678], ["Zr", 0.4039, 0.1508, 0.6352], ["Zr", 0.6103, 0.7493, 0.8173], ["O", 0.0642, 0.9916, 0.9089], ["O", 0.8295, 0.9236, 0.6954], ["O", 0.4926, 0.7583, 0.7681], ["O", 0.4159, 0.7514, 0.9481], ["O", 0.0222, 0.4806, 0.6092], ["O", 0.8755, 0.8612, 0.4767], ["O", 0.517, 0.1944, 0.6864], ["N", 0.5777, 0.7805, 0.5551], ["Zr", 0.9272, 0.0601, 0.9369], ["Dy", 0.1112, 0.0831, 0.6706], ["O", 0.9383, 0.4736, 0.506], ["O", 0.6196, 0.4125, 0.648], ["Zr", 0.919, 0.1789, 0.7506], ["Dy", 0.4419, 0.5013, 0.6481], ["Zr", 0.9925, 0.5727, 0.9258], ["O", 0.8246, 0.2599, 0.8109], ["O", 0.0809, 0.5885, 0.7393], ["Dy", 0.2207, 0.0841, 0.8884], ["O", 0.2291, 0.2179, 0.5049], ["Dy", 0.9292, 0.8109, 0.6457], ["Dy", 0.7516, 0.5587, 0.6398], ["O", 0.1127, 0.6508, 0.8764], ["O", 0.5813, 0.9939, 0.7435], ["Zr", 0.2194, 0.8627, 0.6116], ["N", 0.6365, 0.6345, 0.9662], ["O", 0.3423, 0.7629, 0.4999], ["N", 0.124, 0.621, 0.4886], ["O", 0.6342, 0.1473, 0.8446], ["Zr", 0.1873, 0.6413, 0.6924], ["O", 0.0747, 0.7351, 0.9527], ["O", 0.9749, 0.3482, 0.7501], ["O", 0.3538, 0.6813, 0.7044], ["O", 0.2063, 0.4443, 0.5611], ["Zr", 0.4437, 0.9085, 0.9044], ["Zr", 0.1891, 0.0792, 0.773], ["Zr", 0.3049, 0.3492, 0.8323], ["O", 0.4715, 0.354, 0.858], ["Dy", 0.9059, 0.8669, 0.76], ["Zr", 0.263, 0.6669, 0.9153], ["O", 0.9109, 0.1854, 0.8852], ["Zr", 0.5766, 0.592, 0.542], ["O", 0.1836, 0.7048, 0.5852], ["O", 0.7427, 0.1294, 0.9399], ["O", 0.6801, 0.373, 0.8948], ["Zr", 0.8916, 0.2671, 0.6363], ["Zr", 0.0953, 0.6145, 0.8054], ["O", 0.03, 0.7867, 0.8077], ["O", 0.5713, 0.6486, 0.6507], ["Dy", 0.4984, 0.0771, 0.7989], ["O", 0.3236, 0.4133, 0.7704], ["O", 0.8356, 0.4003, 0.677], ["O", 0.9354, 0.5313, 0.8], ["O", 0.1238, 0.786, 0.667], ["O", 0.8571, 0.0314, 0.7891], ["Dy", 0.5435, 0.2193, 0.9018], ["O", 0.3653, 0.5657, 0.8851], ["Zr", 0.6466, 0.3359, 0.7043]]}, "definitions": "The barrier for holes is the channel's valence edge less the insulator's, and that for electrons is the insulator's conduction edge less the channel's. By our own rule, the glass's valence edge passes over one filled level for every 20 anions, which in oxides usually puts it 0.2 to 0.7 eV under the highest, and with nitrogen can put it further. Its conduction edge passes over up to as many empty levels that are spread over fewer than ten atoms.", "run_times": ["r²SCAN and HSE06 on the channel's crystal in our DFT code (8 atoms): 44 s on 16 vCPUs (Intel Xeon).", "melt, quench and vibrations of the glass with PET-MAD, 6 runs (95 atoms): 856 to 985 s each on 4 vCPUs (Intel Xeon).", "r²SCAN relaxation of the glass in our DFT code, 6 runs (95 atoms): 174 to 399 s each on 16 vCPUs (AMD EPYC, Intel Xeon).", "levels of the glass in our DFT code, once with HSE06 and twice with dielectric-dependent PBE0, 6 runs (95 atoms): 285 to 389 s each on 16 vCPUs (AMD EPYC, Intel Xeon).", "melt and quench of the insulator on the channel with PET-MAD, 10 runs (225 atoms): 520 to 1,247 s each on 16 vCPUs (AMD EPYC, Intel Xeon).", "r²SCAN relaxation of the stack in our DFT code, 10 runs (225 atoms): 283 to 446 s each on 16 vCPUs (AMD EPYC)."]}